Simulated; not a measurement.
{"formula": "Y2ScIn9", "space_group": "P4/mmm", "property": "plasma frequency and Fermi velocity", "method": {"name": "r²SCAN", "program": "The DFT code and BoltzTraP2 26.3.1", "known_error": "In our tests on 28 metals, its plasma frequencies missed the measured ones by 13% in the median and were mostly too high, most of all in the magnets Fe and FeSn, at 1.7 and 2.6 times the measured."}, "notes": ["BoltzTraP2 interpolated the bands from 3234 irreducible k-points. The sums over the Fermi surface are at 300 K, without spin–orbit coupling. The plasma frequency is Drude's, unscreened. All electrons are taken to have one mean free path λ, which isn't calculated. Correlations that make electrons heavier are left out."], "structure": {"cell": {"a": 4.577, "c": 13.725}, "sites": [["Y", "2g", 0, 0, 0.3298], ["Sc", "1a", 0, 0, 0], ["In", "1c", 0.5, 0.5, 0], ["In", "2e", 0, 0.5, 0.5], ["In", "2h", 0.5, 0.5, 0.3314], ["In", "4i", 0, 0.5, 0.1601]], "relaxed_in": "r²SCAN", "starting_structure": "a calculated one from the Alexandria database"}, "values": {"plasma_frequency_eV": 5.77, "rms_fermi_velocity_1e5_m_per_s": 7.94, "resistivity_times_mean_free_path_1e-16_ohm_m2": 12.8, "lowest_plasma_frequency_eV": 5.75, "highest_plasma_frequency_eV": 5.81, "resistivity_times_mean_free_path_along_best_axis_1e-16_ohm_m2": 12.8, "resistivity_times_mean_free_path_along_worst_axis_1e-16_ohm_m2": 12.8}, "ground_state": {"method": "r²SCAN", "program": "dft", "energy_above_hull_meV_per_atom": 2, "magnetic_order": "none"}, "notes_on_the_results": {"notes": ["The plasma frequency is 5.75 eV in the ab plane and 5.81 along c, with a root mean square of 5.77. On their own k-mesh, these sums have 0.48 states per eV and atom at the Fermi level."]}, "run_times": {"this_property": ["r²SCAN single point with band energies (12 atoms, 144 k-points, bands at 40 k-points): 20 s on 4 vCPUs (AMD EPYC).", "r²SCAN single point with band energies, 11 runs (12 atoms, 144 k-points): from 11 s (bands at 84 k-points) to 66 s (bands at 1,617 k-points) on 16 vCPUs (AMD EPYC), summing to 6.0 min.", "BoltzTraP2, band interpolation and Boltzmann transport, 5 runs (12 atoms, 7 bands): from 8 s (84 irreducible k-points) to 16 s (1,200 irreducible k-points) on 4 vCPUs (Intel Xeon), summing to 61 s.", "BoltzTraP2, band interpolation and Boltzmann transport (12 atoms, 7 bands, 3,234 irreducible k-points): 56 s on 32 vCPUs (AMD EPYC).", "Together these used 2.2 vCPU-hours."]}}